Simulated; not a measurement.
{"series": "On HfF₄(100) with one added HfF₄ unit, one Hf atom takes 3 of an anionic ligand in exchange for the surface's halide", "what_changes": "the ligand", "about": "These values are gathered from the members' own records, and the series may have further members that aren't given here. A pair of members is compared in the methods that have both. The methods disagree on it if two put it in opposite orders, each by more than any stated margin, and it's otherwise too close to tell if one is within that margin. Signs are counted likewise. A percentage is null where the mean size is within the margin. Agreement between methods doesn't show that they're right.", "quantities": [{"quantity": "the energy to take up the last ligand from its acid, in eV", "methods_and_checks": ["A model of a step in thermal atomic layer etching. Materials and reagents are varied systematically, so this pair needn't be a known or workable etch. Each value is the energy of its equation's right side less the left, so a large positive one is a very unfavourable step. What isn't in square brackets is a gas. Each gas is the one written molecule, though some would condense or form dimers, as those of Al and Ga do strongly. Plane-wave PAW DFT, with no zero-point terms. Learned potentials proposed the structures, r²SCAN+rVV10 converged them, and any other method is a single point on those. RPBE has no dispersion term, so can put a state that dispersion binds, as it does a large adsorbed molecule, far too high. This sort missed our check against the temperatures at which chlorosilanes and TiCl₄ begin to etch fluoride powders, which tests only an order. Over 17 cases, the energy of an atom's whole removal from one flat face in r²SCAN+rVV10 put 28 of 38 like pairs (74%) in the measured order, where the mark was 75% and chance gives 50%. Those cases rest on seven slabs, and no other ligand or sort of surface was tested. With two or more ligands on the atom, one search alone can miss a far lower form. "], "members": [{"member": "Br", "note": "[Hf with 2 Br] + HBr → [Hf with 3 Br] + HF. It starts from a rebuilt surface, 0.09 eV below the prepared one in r²SCAN+rVV10, in which the Hf atom has 6 F as neighbours. HSE06-D3(BJ), rev-vdW-DF2 and above all RPBE put the prepared surface below the rebuilt one, which shifts their values wherever only one side is rebuilt.", "r²SCAN+rVV10": 0.3, "HSE06-D3(BJ)": 0.15, "RPBE": 0.41, "ωB97M-V": 0.28}, {"member": "CH₃", "note": "[Hf with 2 CH₃] + CH₄ → [Hf with 3 CH₃] + HF. It starts from a rebuilt surface, 0.09 eV below the prepared one in r²SCAN+rVV10, in which the Hf atom has 6 F as neighbours. HSE06-D3(BJ), rev-vdW-DF2 and above all RPBE put the prepared surface below the rebuilt one, which shifts their values wherever only one side is rebuilt. With 2 CH₃, a form with a ligand on a neighbouring atom may lie lower. With 3 CH₃, a form with a ligand on a neighbouring atom may lie lower.", "r²SCAN+rVV10": 2.73, "HSE06-D3(BJ)": 2.21, "rev-vdW-DF2": 2.26, "RPBE": 1.29, "ωB97M-V": 2.77}, {"member": "Cl", "note": "[Hf with 2 Cl] + HCl → [Hf with 3 Cl] + HF. It starts from a rebuilt surface, 0.09 eV below the prepared one in r²SCAN+rVV10, in which the Hf atom has 6 F as neighbours. HSE06-D3(BJ), rev-vdW-DF2 and above all RPBE put the prepared surface below the rebuilt one, which shifts their values wherever only one side is rebuilt. With 2 Cl, 1 of the surface's own F has gone to a new site, and that state's energy includes this, on which the methods can differ much.", "HSE06-D3(BJ)": 0.02, "rev-vdW-DF2": 0.15, "RPBE": -0.18, "ωB97M-V": 0.32}, {"member": "C₂H₅", "note": "[Hf with 2 C₂H₅] + C₂H₆ → [Hf with 3 C₂H₅] + HF. It starts from a rebuilt surface, 0.09 eV below the prepared one in r²SCAN+rVV10, in which the Hf atom has 6 F as neighbours. HSE06-D3(BJ), rev-vdW-DF2 and above all RPBE put the prepared surface below the rebuilt one, which shifts their values wherever only one side is rebuilt. With 2 C₂H₅, a form with a ligand on a neighbouring atom may lie lower. With 3 C₂H₅, a form with a ligand on a neighbouring atom may lie lower. With 3 C₂H₅, a ligand is mainly bonded to a neighbouring Hf atom.", "r²SCAN+rVV10": 2.69, "HSE06-D3(BJ)": 2.49, "rev-vdW-DF2": 2.58, "ωB97M-V": 2.66}, {"member": "H", "note": "[Hf with 2 H] + H₂ → [Hf with 3 H] + HF. It starts from a rebuilt surface, 0.09 eV below the prepared one in r²SCAN+rVV10, in which the Hf atom has 6 F as neighbours. HSE06-D3(BJ), rev-vdW-DF2 and above all RPBE put the prepared surface below the rebuilt one, which shifts their values wherever only one side is rebuilt. With 2 H, a form with a ligand on a neighbouring atom may lie lower. With 2 H, the Hf atom has moved 2.8 Å from its place in the rebuilt surface. With 3 H, a form with a ligand on a neighbouring atom may lie lower. With 3 H, 1 H lies under the surface, and no way there was calculated. So that state's energy isn't that of binding on top. With 3 H, the Hf atom has moved 2.8 Å from its place in the rebuilt surface.", "r²SCAN+rVV10": 1.79, "HSE06-D3(BJ)": 1.43, "rev-vdW-DF2": 1.57, "RPBE": 1.18, "ωB97M-V": 1.69}, {"member": "HCOO", "note": "[Hf with 2 HCOO] + HCOOH → [Hf with 3 HCOO] + HF. It starts from a rebuilt surface, 0.09 eV below the prepared one in r²SCAN+rVV10, in which the Hf atom has 6 F as neighbours. HSE06-D3(BJ), rev-vdW-DF2 and above all RPBE put the prepared surface below the rebuilt one, which shifts their values wherever only one side is rebuilt.", "r²SCAN+rVV10": -0.14, "HSE06-D3(BJ)": -0.25, "rev-vdW-DF2": -0.15, "RPBE": -0.06, "ωB97M-V": -0.17}, {"member": "I", "note": "[Hf with 2 I] + HI → [Hf with 3 I] + HF. It starts from a rebuilt surface, 0.09 eV below the prepared one in r²SCAN+rVV10, in which the Hf atom has 6 F as neighbours. HSE06-D3(BJ), rev-vdW-DF2 and above all RPBE put the prepared surface below the rebuilt one, which shifts their values wherever only one side is rebuilt. With 2 I, 1 of the surface's own F has gone to a new site, and that state's energy includes this, on which the methods can differ much. With 3 I, 1 of the surface's own F has gone to a new site, and that state's energy includes this, on which the methods can differ much.", "r²SCAN+rVV10": 0.55, "HSE06-D3(BJ)": 0.18, "rev-vdW-DF2": 0.39, "ωB97M-V": 0.52}, {"member": "Me₂amd", "note": "[Hf with 2 Me₂amd] + H(Me₂amd) → [Hf with 3 Me₂amd] + HF. It starts from a rebuilt surface, 0.09 eV below the prepared one in r²SCAN+rVV10, in which the Hf atom has 6 F as neighbours. HSE06-D3(BJ), rev-vdW-DF2 and above all RPBE put the prepared surface below the rebuilt one, which shifts their values wherever only one side is rebuilt. With 3 Me₂amd, the Hf atom has moved 2.3 Å from its place in the rebuilt surface, and is already partly removed. Me₂amd is N,N'-dimethylacetamidinate.", "r²SCAN+rVV10": 0.34, "HSE06-D3(BJ)": 0.29, "rev-vdW-DF2": 0.39, "RPBE": 1.34, "ωB97M-V": 0.2}, {"member": "NMe₂", "note": "[Hf with 2 NMe₂] + HNMe₂ → [Hf with 3 NMe₂] + HF. It starts from a rebuilt surface, 0.09 eV below the prepared one in r²SCAN+rVV10, in which the Hf atom has 6 F as neighbours. HSE06-D3(BJ), rev-vdW-DF2 and above all RPBE put the prepared surface below the rebuilt one, which shifts their values wherever only one side is rebuilt. With 2 NMe₂, the Hf atom has moved 2.1 Å from its place in the rebuilt surface. With 3 NMe₂, the Hf atom has moved 2.3 Å from its place in the rebuilt surface, and is already partly removed. NMe₂ is dimethylamide.", "r²SCAN+rVV10": 1.06, "HSE06-D3(BJ)": 0.98, "rev-vdW-DF2": 1.03}, {"member": "OCH₃", "note": "[Hf with 2 OCH₃] + CH₃OH → [Hf with 3 OCH₃] + HF. It starts from a rebuilt surface, 0.09 eV below the prepared one in r²SCAN+rVV10, in which the Hf atom has 6 F as neighbours. HSE06-D3(BJ), rev-vdW-DF2 and above all RPBE put the prepared surface below the rebuilt one, which shifts their values wherever only one side is rebuilt. With 3 OCH₃, the Hf atom has moved 2.9 Å from its place in the rebuilt surface.", "r²SCAN+rVV10": 0.1, "HSE06-D3(BJ)": -0.17, "rev-vdW-DF2": -0.23, "RPBE": -0.53, "ωB97M-V": 0.1}, {"member": "acac", "note": "[Hf with 2 acac] + Hacac → [Hf with 3 acac] + HF. It starts from a rebuilt surface, 0.09 eV below the prepared one in r²SCAN+rVV10, in which the Hf atom has 6 F as neighbours. HSE06-D3(BJ), rev-vdW-DF2 and above all RPBE put the prepared surface below the rebuilt one, which shifts their values wherever only one side is rebuilt. With 2 acac, 1 of the surface's own F has gone to a new site, and that state's energy includes this, on which the methods can differ much. acac is acetylacetonate. By a learned potential, the surface with 3 acac on its Hf atom and 3 F fewer is metastable by about 0.3 eV. Its own record lists a doubt.", "HSE06-D3(BJ)": -0.3, "rev-vdW-DF2": -0.09, "RPBE": 1.22, "ωB97M-V": -0.48}, {"member": "hfac", "note": "[Hf with 2 hfac] + Hhfac → [Hf with 3 hfac] + HF. It starts from a rebuilt surface, 0.09 eV below the prepared one in r²SCAN+rVV10, in which the Hf atom has 6 F as neighbours. HSE06-D3(BJ), rev-vdW-DF2 and above all RPBE put the prepared surface below the rebuilt one, which shifts their values wherever only one side is rebuilt. With 2 hfac, 1 of the surface's own F has gone to a new site, and that state's energy includes this, on which the methods can differ much. With 3 hfac, 1 of the surface's own F has gone to a new site, and that state's energy includes this, on which the methods can differ much. hfac is hexafluoroacetylacetonate. Its own record lists a doubt.", "r²SCAN+rVV10": -0.17, "rev-vdW-DF2": 0.13, "RPBE": 1.59, "ωB97M-V": -0.24}]}, {"quantity": "the energy for the atom to leave with its ligands, in eV", "methods_and_checks": ["A model of a step in thermal atomic layer etching. Materials and reagents are varied systematically, so this pair needn't be a known or workable etch. Each value is the energy of its equation's right side less the left, so a large positive one is a very unfavourable step. What isn't in square brackets is a gas. Each gas is the one written molecule, though some would condense or form dimers, as those of Al and Ga do strongly. Plane-wave PAW DFT, with no zero-point terms. Learned potentials proposed the structures, r²SCAN+rVV10 converged them, and any other method is a single point on those. RPBE has no dispersion term, so can put a state that dispersion binds, as it does a large adsorbed molecule, far too high. This sort missed our check against the temperatures at which chlorosilanes and TiCl₄ begin to etch fluoride powders, which tests only an order. Over 17 cases, the energy of an atom's whole removal from one flat face in r²SCAN+rVV10 put 28 of 38 like pairs (74%) in the measured order, where the mark was 75% and chance gives 50%. Those cases rest on seven slabs, and no other ligand or sort of surface was tested. With two or more ligands on the atom, one search alone can miss a far lower form. "], "members": [{"member": "Br", "note": "[Hf with 3 Br] → [vacancy] + HfFBr₃. It starts from a rebuilt surface, 0.09 eV below the prepared one in r²SCAN+rVV10, in which the Hf atom has 6 F as neighbours. HSE06-D3(BJ), rev-vdW-DF2 and above all RPBE put the prepared surface below the rebuilt one, which shifts their values wherever only one side is rebuilt.", "r²SCAN+rVV10": 1.84, "HSE06-D3(BJ)": 1.63, "rev-vdW-DF2": 1.19, "RPBE": -0.56, "ωB97M-V": 1.93}, {"member": "CH₃", "note": "[Hf with 3 CH₃] → [vacancy] + HfF(CH₃)₃. It starts from a rebuilt surface, 0.09 eV below the prepared one in r²SCAN+rVV10, in which the Hf atom has 6 F as neighbours. HSE06-D3(BJ), rev-vdW-DF2 and above all RPBE put the prepared surface below the rebuilt one, which shifts their values wherever only one side is rebuilt. With 3 CH₃, a form with a ligand on a neighbouring atom may lie lower.", "r²SCAN+rVV10": 1.79, "HSE06-D3(BJ)": 1.66, "rev-vdW-DF2": 1.33, "RPBE": 0.24, "ωB97M-V": 1.75}, {"member": "Cl", "note": "[Hf with 3 Cl] → [vacancy] + HfFCl₃. It starts from a rebuilt surface, 0.09 eV below the prepared one in r²SCAN+rVV10, in which the Hf atom has 6 F as neighbours. HSE06-D3(BJ), rev-vdW-DF2 and above all RPBE put the prepared surface below the rebuilt one, which shifts their values wherever only one side is rebuilt.", "r²SCAN+rVV10": 1.85, "HSE06-D3(BJ)": 1.57, "rev-vdW-DF2": 1.21, "RPBE": -0.49, "ωB97M-V": 1.93}, {"member": "C₂H₅", "note": "[Hf with 3 C₂H₅] → [vacancy] + HfF(C₂H₅)₃. It starts from a rebuilt surface, 0.09 eV below the prepared one in r²SCAN+rVV10, in which the Hf atom has 6 F as neighbours. HSE06-D3(BJ), rev-vdW-DF2 and above all RPBE put the prepared surface below the rebuilt one, which shifts their values wherever only one side is rebuilt. With 3 C₂H₅, a form with a ligand on a neighbouring atom may lie lower. With 3 C₂H₅, a ligand is mainly bonded to a neighbouring Hf atom.", "r²SCAN+rVV10": 2.35, "HSE06-D3(BJ)": 2.02, "rev-vdW-DF2": 1.59, "ωB97M-V": 2.37}, {"member": "H", "note": "[Hf with 3 H] → [vacancy] + HfH₃F. It starts from a rebuilt surface, 0.09 eV below the prepared one in r²SCAN+rVV10, in which the Hf atom has 6 F as neighbours. HSE06-D3(BJ), rev-vdW-DF2 and above all RPBE put the prepared surface below the rebuilt one, which shifts their values wherever only one side is rebuilt. With 3 H, a form with a ligand on a neighbouring atom may lie lower. With 3 H, 1 H lies under the surface, and no way there was calculated. So that state's energy isn't that of binding on top. With 3 H, the Hf atom has moved 2.8 Å from its place in the rebuilt surface.", "r²SCAN+rVV10": 3.26, "HSE06-D3(BJ)": 3.08, "rev-vdW-DF2": 2.78, "RPBE": 1.53, "ωB97M-V": 3.07}, {"member": "HCOO", "note": "[Hf with 3 HCOO] → [vacancy] + HfF(HCOO)₃. It starts from a rebuilt surface, 0.09 eV below the prepared one in r²SCAN+rVV10, in which the Hf atom has 6 F as neighbours. HSE06-D3(BJ), rev-vdW-DF2 and above all RPBE put the prepared surface below the rebuilt one, which shifts their values wherever only one side is rebuilt.", "r²SCAN+rVV10": 3.78, "HSE06-D3(BJ)": 3.43, "ωB97M-V": 3.93}, {"member": "I", "note": "[Hf with 3 I] → [vacancy] + HfFI₃. It starts from a rebuilt surface, 0.09 eV below the prepared one in r²SCAN+rVV10, in which the Hf atom has 6 F as neighbours. HSE06-D3(BJ), rev-vdW-DF2 and above all RPBE put the prepared surface below the rebuilt one, which shifts their values wherever only one side is rebuilt. With 3 I, 1 of the surface's own F has gone to a new site, and that state's energy includes this, on which the methods can differ much.", "r²SCAN+rVV10": 1.91, "HSE06-D3(BJ)": 1.79, "rev-vdW-DF2": 1.29, "RPBE": -0.6, "ωB97M-V": 2.06}, {"member": "Me₂amd", "note": "[Hf with 3 Me₂amd] → [vacancy] + HfF(Me₂amd)₃. It starts from a rebuilt surface, 0.09 eV below the prepared one in r²SCAN+rVV10, in which the Hf atom has 6 F as neighbours. HSE06-D3(BJ), rev-vdW-DF2 and above all RPBE put the prepared surface below the rebuilt one, which shifts their values wherever only one side is rebuilt. With 3 Me₂amd, the Hf atom has moved 2.3 Å from its place in the rebuilt surface, and is already partly removed.", "r²SCAN+rVV10": 3.83, "HSE06-D3(BJ)": 3.58, "rev-vdW-DF2": 3.03, "RPBE": 0.15, "ωB97M-V": 4.0}, {"member": "NMe₂", "note": "[Hf with 3 NMe₂] → [vacancy] + HfF(NMe₂)₃. It starts from a rebuilt surface, 0.09 eV below the prepared one in r²SCAN+rVV10, in which the Hf atom has 6 F as neighbours. HSE06-D3(BJ), rev-vdW-DF2 and above all RPBE put the prepared surface below the rebuilt one, which shifts their values wherever only one side is rebuilt. With 3 NMe₂, the Hf atom has moved 2.3 Å from its place in the rebuilt surface, and is already partly removed.", "r²SCAN+rVV10": 3.4, "HSE06-D3(BJ)": 3.03, "rev-vdW-DF2": 2.58, "RPBE": 0.05, "ωB97M-V": 3.45}, {"member": "OCH₃", "note": "[Hf with 3 OCH₃] → [vacancy] + HfF(OCH₃)₃. It starts from a rebuilt surface, 0.09 eV below the prepared one in r²SCAN+rVV10, in which the Hf atom has 6 F as neighbours. HSE06-D3(BJ), rev-vdW-DF2 and above all RPBE put the prepared surface below the rebuilt one, which shifts their values wherever only one side is rebuilt. With 3 OCH₃, the Hf atom has moved 2.9 Å from its place in the rebuilt surface.", "r²SCAN+rVV10": 3.3, "HSE06-D3(BJ)": 2.89, "rev-vdW-DF2": 2.62, "RPBE": 0.56, "ωB97M-V": 3.32}, {"member": "acac", "note": "[Hf with 3 acac] → [vacancy] + HfF(acac)₃. It starts from a rebuilt surface, 0.09 eV below the prepared one in r²SCAN+rVV10, in which the Hf atom has 6 F as neighbours. HSE06-D3(BJ), rev-vdW-DF2 and above all RPBE put the prepared surface below the rebuilt one, which shifts their values wherever only one side is rebuilt. By a learned potential, the surface with 3 acac on its Hf atom and 3 F fewer is metastable by about 0.3 eV. Its own record lists a doubt.", "r²SCAN+rVV10": 3.7, "HSE06-D3(BJ)": 3.44, "rev-vdW-DF2": 2.83, "RPBE": -0.24, "ωB97M-V": 3.87}, {"member": "hfac", "note": "[Hf with 3 hfac] → [vacancy] + HfF(hfac)₃. It starts from a rebuilt surface, 0.09 eV below the prepared one in r²SCAN+rVV10, in which the Hf atom has 6 F as neighbours. HSE06-D3(BJ), rev-vdW-DF2 and above all RPBE put the prepared surface below the rebuilt one, which shifts their values wherever only one side is rebuilt. With 3 hfac, 1 of the surface's own F has gone to a new site, and that state's energy includes this, on which the methods can differ much. Its own record lists a doubt.", "r²SCAN+rVV10": 2.98, "HSE06-D3(BJ)": 2.2, "rev-vdW-DF2": 1.9, "RPBE": -1.5, "ωB97M-V": 3.03}]}, {"quantity": "the energy of the whole removal from this site, in eV", "methods_and_checks": ["A model of a step in thermal atomic layer etching. Materials and reagents are varied systematically, so this pair needn't be a known or workable etch. Each value is the energy of its equation's right side less the left, so a large positive one is a very unfavourable step. What isn't in square brackets is a gas. Each gas is the one written molecule, though some would condense or form dimers, as those of Al and Ga do strongly. Plane-wave PAW DFT, with no zero-point terms. Learned potentials proposed the structures, r²SCAN+rVV10 converged them, and any other method is a single point on those. RPBE has no dispersion term, so can put a state that dispersion binds, as it does a large adsorbed molecule, far too high. This sort missed our check against the temperatures at which chlorosilanes and TiCl₄ begin to etch fluoride powders, which tests only an order. Over 17 cases, the energy of an atom's whole removal from one flat face in r²SCAN+rVV10 put 28 of 38 like pairs (74%) in the measured order, where the mark was 75% and chance gives 50%. Those cases rest on seven slabs, and no other ligand or sort of surface was tested. With two or more ligands on the atom, one search alone can miss a far lower form. "], "members": [{"member": "Br", "note": "[surface] + 3 HBr → [vacancy] + HfFBr₃ + 3 HF. It starts from a rebuilt surface, 0.09 eV below the prepared one in r²SCAN+rVV10, in which the Hf atom has 6 F as neighbours. HSE06-D3(BJ), rev-vdW-DF2 and above all RPBE put the prepared surface below the rebuilt one, which shifts their values wherever only one side is rebuilt.", "r²SCAN+rVV10": 2.77, "HSE06-D3(BJ)": 1.93, "rev-vdW-DF2": 1.93, "RPBE": -0.1, "ωB97M-V": 2.83}, {"member": "CH₃", "note": "[surface] + 3 CH₄ → [vacancy] + HfF(CH₃)₃ + 3 HF. It starts from a rebuilt surface, 0.09 eV below the prepared one in r²SCAN+rVV10, in which the Hf atom has 6 F as neighbours. HSE06-D3(BJ), rev-vdW-DF2 and above all RPBE put the prepared surface below the rebuilt one, which shifts their values wherever only one side is rebuilt.", "r²SCAN+rVV10": 9.45, "HSE06-D3(BJ)": 8.46, "rev-vdW-DF2": 8.32, "ωB97M-V": 9.29}, {"member": "Cl", "note": "[surface] + 3 HCl → [vacancy] + HfFCl₃ + 3 HF. It starts from a rebuilt surface, 0.09 eV below the prepared one in r²SCAN+rVV10, in which the Hf atom has 6 F as neighbours. HSE06-D3(BJ), rev-vdW-DF2 and above all RPBE put the prepared surface below the rebuilt one, which shifts their values wherever only one side is rebuilt.", "r²SCAN+rVV10": 2.77, "HSE06-D3(BJ)": 1.98, "rev-vdW-DF2": 1.9, "ωB97M-V": 2.82}, {"member": "C₂H₅", "note": "[surface] + 3 C₂H₆ → [vacancy] + HfF(C₂H₅)₃ + 3 HF. It starts from a rebuilt surface, 0.09 eV below the prepared one in r²SCAN+rVV10, in which the Hf atom has 6 F as neighbours. HSE06-D3(BJ), rev-vdW-DF2 and above all RPBE put the prepared surface below the rebuilt one, which shifts their values wherever only one side is rebuilt.", "r²SCAN+rVV10": 9.68, "HSE06-D3(BJ)": 8.74, "rev-vdW-DF2": 8.55, "RPBE": 6.69, "ωB97M-V": 9.58}, {"member": "H", "note": "[surface] + 3 H₂ → [vacancy] + HfH₃F + 3 HF. It starts from a rebuilt surface, 0.09 eV below the prepared one in r²SCAN+rVV10, in which the Hf atom has 6 F as neighbours. HSE06-D3(BJ), rev-vdW-DF2 and above all RPBE put the prepared surface below the rebuilt one, which shifts their values wherever only one side is rebuilt.", "r²SCAN+rVV10": 9.21, "HSE06-D3(BJ)": 8.0, "rev-vdW-DF2": 8.09, "ωB97M-V": 8.8}, {"member": "HCOO", "note": "[surface] + 3 HCOOH → [vacancy] + HfF(HCOO)₃ + 3 HF. It starts from a rebuilt surface, 0.09 eV below the prepared one in r²SCAN+rVV10, in which the Hf atom has 6 F as neighbours. HSE06-D3(BJ), rev-vdW-DF2 and above all RPBE put the prepared surface below the rebuilt one, which shifts their values wherever only one side is rebuilt.", "r²SCAN+rVV10": 2.59, "HSE06-D3(BJ)": 2.08, "rev-vdW-DF2": 1.89, "RPBE": 0.4, "ωB97M-V": 2.56}, {"member": "I", "note": "[surface] + 3 HI → [vacancy] + HfFI₃ + 3 HF. It starts from a rebuilt surface, 0.09 eV below the prepared one in r²SCAN+rVV10, in which the Hf atom has 6 F as neighbours. HSE06-D3(BJ), rev-vdW-DF2 and above all RPBE put the prepared surface below the rebuilt one, which shifts their values wherever only one side is rebuilt.", "r²SCAN+rVV10": 3.19, "HSE06-D3(BJ)": 2.26, "rev-vdW-DF2": 2.35, "ωB97M-V": 3.28}, {"member": "Me₂amd", "note": "[surface] + 3 H(Me₂amd) → [vacancy] + HfF(Me₂amd)₃ + 3 HF. It starts from a rebuilt surface, 0.09 eV below the prepared one in r²SCAN+rVV10, in which the Hf atom has 6 F as neighbours. HSE06-D3(BJ), rev-vdW-DF2 and above all RPBE put the prepared surface below the rebuilt one, which shifts their values wherever only one side is rebuilt.", "r²SCAN+rVV10": 3.45, "HSE06-D3(BJ)": 2.73, "rev-vdW-DF2": 2.58, "ωB97M-V": 3.35}, {"member": "NMe₂", "note": "[surface] + 3 HNMe₂ → [vacancy] + HfF(NMe₂)₃ + 3 HF. It starts from a rebuilt surface, 0.09 eV below the prepared one in r²SCAN+rVV10, in which the Hf atom has 6 F as neighbours. HSE06-D3(BJ), rev-vdW-DF2 and above all RPBE put the prepared surface below the rebuilt one, which shifts their values wherever only one side is rebuilt.", "r²SCAN+rVV10": 5.66, "HSE06-D3(BJ)": 4.88, "rev-vdW-DF2": 4.57}, {"member": "OCH₃", "note": "[surface] + 3 CH₃OH → [vacancy] + HfF(OCH₃)₃ + 3 HF. It starts from a rebuilt surface, 0.09 eV below the prepared one in r²SCAN+rVV10, in which the Hf atom has 6 F as neighbours. HSE06-D3(BJ), rev-vdW-DF2 and above all RPBE put the prepared surface below the rebuilt one, which shifts their values wherever only one side is rebuilt.", "r²SCAN+rVV10": 3.52, "HSE06-D3(BJ)": 2.78, "rev-vdW-DF2": 2.5, "ωB97M-V": 3.5}, {"member": "acac", "note": "[surface] + 3 Hacac → [vacancy] + HfF(acac)₃ + 3 HF. It starts from a rebuilt surface, 0.09 eV below the prepared one in r²SCAN+rVV10, in which the Hf atom has 6 F as neighbours. HSE06-D3(BJ), rev-vdW-DF2 and above all RPBE put the prepared surface below the rebuilt one, which shifts their values wherever only one side is rebuilt. Its own record lists a doubt.", "r²SCAN+rVV10": 1.9, "HSE06-D3(BJ)": 1.37, "rev-vdW-DF2": 1.28, "ωB97M-V": 1.71}, {"member": "hfac", "note": "[surface] + 3 Hhfac → [vacancy] + HfF(hfac)₃ + 3 HF. It starts from a rebuilt surface, 0.09 eV below the prepared one in r²SCAN+rVV10, in which the Hf atom has 6 F as neighbours. HSE06-D3(BJ), rev-vdW-DF2 and above all RPBE put the prepared surface below the rebuilt one, which shifts their values wherever only one side is rebuilt. Its own record lists a doubt.", "r²SCAN+rVV10": 1.61, "HSE06-D3(BJ)": 1.15, "RPBE": 0.04, "ωB97M-V": 1.5}]}, {"quantity": "the energy of the whole removal from the bulk crystal, in eV", "methods_and_checks": ["A model of a step in thermal atomic layer etching. Materials and reagents are varied systematically, so this pair needn't be a known or workable etch. Each value is the energy of its equation's right side less the left, so a large positive one is a very unfavourable step. What isn't in square brackets is a gas. Each gas is the one written molecule, though some would condense or form dimers, as those of Al and Ga do strongly. Plane-wave PAW DFT, with no zero-point terms. Learned potentials proposed the structures, r²SCAN+rVV10 converged them, and any other method is a single point on those. RPBE has no dispersion term, so can put a state that dispersion binds, as it does a large adsorbed molecule, far too high. This sort missed our check against the temperatures at which chlorosilanes and TiCl₄ begin to etch fluoride powders, which tests only an order. Over 17 cases, the energy of an atom's whole removal from one flat face in r²SCAN+rVV10 put 28 of 38 like pairs (74%) in the measured order, where the mark was 75% and chance gives 50%. Those cases rest on seven slabs, and no other ligand or sort of surface was tested. With two or more ligands on the atom, one search alone can miss a far lower form. "], "members": [{"member": "Br", "note": "[Hf's share of the crystal] + 3 HBr → HfFBr₃ + 3 HF.", "r²SCAN+rVV10": 3.28, "HSE06-D3(BJ)": 2.7, "rev-vdW-DF2": 2.64, "RPBE": 1.17, "ωB97M-V": 3.34}, {"member": "CH₃", "note": "[Hf's share of the crystal] + 3 CH₄ → HfF(CH₃)₃ + 3 HF.", "r²SCAN+rVV10": 9.96, "HSE06-D3(BJ)": 9.24, "rev-vdW-DF2": 9.03, "RPBE": 7.5, "ωB97M-V": 9.8}, {"member": "Cl", "note": "[Hf's share of the crystal] + 3 HCl → HfFCl₃ + 3 HF.", "r²SCAN+rVV10": 3.29, "HSE06-D3(BJ)": 2.75, "rev-vdW-DF2": 2.61, "RPBE": 1.14, "ωB97M-V": 3.33}, {"member": "C₂H₅", "note": "[Hf's share of the crystal] + 3 C₂H₆ → HfF(C₂H₅)₃ + 3 HF.", "r²SCAN+rVV10": 10.2, "HSE06-D3(BJ)": 9.52, "rev-vdW-DF2": 9.26, "RPBE": 7.96, "ωB97M-V": 10.09}, {"member": "H", "note": "[Hf's share of the crystal] + 3 H₂ → HfH₃F + 3 HF.", "r²SCAN+rVV10": 9.72, "HSE06-D3(BJ)": 8.77, "rev-vdW-DF2": 8.8, "RPBE": 6.97, "ωB97M-V": 9.31}, {"member": "HCOO", "note": "[Hf's share of the crystal] + 3 HCOOH → HfF(HCOO)₃ + 3 HF.", "r²SCAN+rVV10": 3.1, "HSE06-D3(BJ)": 2.86, "rev-vdW-DF2": 2.6, "RPBE": 1.67, "ωB97M-V": 3.07}, {"member": "I", "note": "[Hf's share of the crystal] + 3 HI → HfFI₃ + 3 HF.", "r²SCAN+rVV10": 3.7, "HSE06-D3(BJ)": 3.03, "rev-vdW-DF2": 3.06, "RPBE": 1.58, "ωB97M-V": 3.78}, {"member": "Me₂amd", "note": "[Hf's share of the crystal] + 3 H(Me₂amd) → HfF(Me₂amd)₃ + 3 HF.", "r²SCAN+rVV10": 3.97, "HSE06-D3(BJ)": 3.51, "rev-vdW-DF2": 3.29, "RPBE": 2.87, "ωB97M-V": 3.86}, {"member": "NMe₂", "note": "[Hf's share of the crystal] + 3 HNMe₂ → HfF(NMe₂)₃ + 3 HF.", "r²SCAN+rVV10": 6.17, "HSE06-D3(BJ)": 5.65, "rev-vdW-DF2": 5.28, "RPBE": 4.24, "ωB97M-V": 6.2}, {"member": "OCH₃", "note": "[Hf's share of the crystal] + 3 CH₃OH → HfF(OCH₃)₃ + 3 HF.", "r²SCAN+rVV10": 4.04, "HSE06-D3(BJ)": 3.56, "rev-vdW-DF2": 3.21, "RPBE": 1.96, "ωB97M-V": 4.01}, {"member": "acac", "note": "[Hf's share of the crystal] + 3 Hacac → HfF(acac)₃ + 3 HF. Its own record lists a doubt.", "r²SCAN+rVV10": 2.41, "HSE06-D3(BJ)": 2.14, "rev-vdW-DF2": 1.99, "RPBE": 1.46, "ωB97M-V": 2.21}, {"member": "hfac", "note": "[Hf's share of the crystal] + 3 Hhfac → HfF(hfac)₃ + 3 HF. Its own record lists a doubt.", "r²SCAN+rVV10": 2.12, "HSE06-D3(BJ)": 1.92, "rev-vdW-DF2": 1.72, "RPBE": 1.31, "ωB97M-V": 2.01}], "agreement": {"margin": 0.03, "all methods but RPBE": {"on_each_member's_sign": {"agree": 12, "disagree": 0}, "on_each_pair's_order": {"agree": 62, "disagree": 3, "too_close_to_tell": 1}}, "all methods": {"on_each_member's_sign": {"agree": 12, "disagree": 0}, "on_each_pair's_order": {"agree": 57, "disagree": 8, "too_close_to_tell": 1}}, "HSE06-D3(BJ) against r²SCAN+rVV10": {"on_each_member's_sign": {"agree": 12, "disagree": 0}, "on_each_pair's_order": {"agree": 63, "disagree": 2, "too_close_to_tell": 1}, "mean_difference": -0.526, "mean_absolute_difference_as_percent_of_the_mean_size": 10.2, "mean_absolute_difference_in_changes_between_members_as_percent_of_their_mean_size": 7.6}, "rev-vdW-DF2 against r²SCAN+rVV10": {"on_each_member's_sign": {"agree": 12, "disagree": 0}, "on_each_pair's_order": {"agree": 63, "disagree": 1, "too_close_to_tell": 2}, "mean_difference": -0.706, "mean_absolute_difference_as_percent_of_the_mean_size": 13.7, "mean_absolute_difference_in_changes_between_members_as_percent_of_their_mean_size": 6.9}, "ωB97M-V against r²SCAN+rVV10": {"on_each_member's_sign": {"agree": 12, "disagree": 0}, "on_each_pair's_order": {"agree": 65, "disagree": 0, "too_close_to_tell": 1}, "mean_difference": -0.0792, "mean_absolute_difference_as_percent_of_the_mean_size": 2.2, "mean_absolute_difference_in_changes_between_members_as_percent_of_their_mean_size": 4.6}, "RPBE against r²SCAN+rVV10": {"on_each_member's_sign": {"agree": 12, "disagree": 0}, "on_each_pair's_order": {"agree": 57, "disagree": 8, "too_close_to_tell": 1}, "mean_difference": -1.84, "mean_absolute_difference_as_percent_of_the_mean_size": 35.7, "mean_absolute_difference_in_changes_between_members_as_percent_of_their_mean_size": 21.4}}}]}